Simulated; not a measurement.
{"formula": "SbF3", "space_group": "P2_12_12_1", "property": "spin–orbit splittings at the band edges", "method": {"name": "r²SCAN with spin–orbit coupling", "program": "dft", "known_error": "In our tests on 11 semiconductors with no atom heavier than tellurium, r²SCAN's split-off energies were typically 5% under the measured ones (in Carrier and Wei, arXiv:cond-mat/0403409), while its gaps are usually too narrow, and its spin splittings have had only one test against measurement (Sakano et al., arXiv:1205.3005)."}, "notes": ["The bands, and so the gap, were made self-consistent with spin–orbit coupling, with no atom moved.", "Coordinates of k are in the reciprocal axes of the conventional cell.", "The remaining notes are on the crystal's structure and ground state.", "The gap of a halide in r²SCAN is typically 25 to 35% too narrow, by our tests."], "values": {"r²SCAN_gap_without_the_coupling_eV": 5.24, "r²SCAN_gap_with_the_coupling_eV": 5.17, "valence_top_at": "near k = (0.42, 0, 0.33)", "conduction_bottom_at": "near k = (0, 0.17, 0)", "valence_spin_splitting_meV": 4, "conduction_spin_splitting_meV": 43, "conduction_spin_splitting_coefficient_α_eV_Å": 0.2}, "measured": ["Measured on SbF3 (Ama2): optical gap 4.3 eV (UV-vis-NIR absorption edge)."], "structure": {"cell": {"a": 4.503, "b": 7.565, "c": 7.622}, "sites": [["Sb", "4a", 0.1063, 0.236, 0.2426], ["F", "4a", 0.1439, 0.8394, 0.0761], ["F", "4a", 0.1904, 0.4964, 0.1889], ["F", "4a", 0.2641, 0.229, 0.91]], "relaxed_in": "r²SCAN", "starting_structure": "a calculated one from the Open Quantum Materials Database"}, "ground_state": {"method": "r²SCAN", "program": "dft", "energy_above_hull_meV_per_atom": 5, "magnetic_order": "none"}, "notes_on_the_results": {"notes": ["Without the coupling, neither edge is a threefold level that lies clear of the other bands, so no split-off energy is given.", "Spins at the valence edge: the band's two branches lie 4.1 meV apart. The edge lies 0.180 Å⁻¹ from the zone-boundary point k = (0.5, 0, 0.5), where time reversal makes them meet, and under 1 meV higher than the band there. At that point the level is fourfold, or nearly, so no one linear coefficient describes it.", "Spins at the conduction edge: the band's two branches lie 43 meV apart. The edge lies 0.138 Å⁻¹ from Γ, where time reversal makes them meet, and 12 meV lower than the band there. Near Γ they part by 2αk, with a linear coefficient α of 0.20 eV Å along [0 1 0] and 0.05 across it. The spins keep mostly to one axis, along [0 1 0]. Their component along it makes up 91% of their squared length, with each direction of k weighted by its splitting squared. Rashba's pattern makes up 0% of the spins' squared length, with the same weights.", "The remaining notes are on the crystal's structure and ground state.", "The crystal lies 5 meV per atom above another structure of this formula, a measured one (COD 1527327) in space group Ama2, made of separate SbF₃ molecules."]}, "run_times": {"this_property": ["r²SCAN+SOC single point with band energies (16 atoms, 45 k-points, with a search for the band edges over many further k-points): 49 s on 16 vCPUs (Intel Xeon)."]}}